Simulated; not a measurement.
{"formula": "Cs2TcI2Br4", "space_group": "I4/mmm", "property": "Bader charges", "method": {"name": "r²SCAN+rVV10, with Bader's analysis of the density", "program": "our DFT code", "known_error": "In our tests on over 100 crystals, our DFT code's and VASP's mean charges of an element differed by 0.01 e in the median, and by about 0.3 e at most, in perchlorates, where our DFT code's match a calculation with all the electrons."}, "notes": ["A Bader charge is not an oxidation state: in a salt it's usually smaller, and in an alloy it also counts how the atoms share the space.", "Our own script averages the atoms' charges, and gives any maximum of the density on a bond between two like atoms of a non-metal or metalloid to those atoms.", "The values leave out spin–orbit coupling.", "The remaining notes are on the crystal's structure and ground state.", "Without a U, the gap in r²SCAN+rVV10 of a compound with moments on an open d shell can be several times too narrow.", "With spin–orbit coupling a gap in r²SCAN+rVV10 is usually too narrow, so it needn't be nearer the real one than the gap without.", "r²SCAN+rVV10 can choose the wrong magnetic order, or give one to a crystal that really has none."], "values": {"mean_charges_e": {"Cs": 0.84, "Tc": 1.3, "I": -0.42, "Br": -0.54}, "mean_basin_volumes_Å3": {"Cs": 37.3, "Tc": 14.5, "I": 44.6, "Br": 36.4}}, "structure": {"cell": {"a": 7.836, "c": 10.555}, "sites": [["Cs", "4d", 0, 0.5, 0.25], ["Tc", "2a", 0, 0, 0], ["I", "4e", 0, 0, 0.2597], ["Br", "8h", 0.2281, 0.2281, 0]], "relaxed_in": "r²SCAN+rVV10", "starting_structure": "a calculated one from the Alexandria database"}, "ground_state": {"method": "r²SCAN+rVV10", "program": "our DFT code", "energy_above_hull_meV_per_atom": 7, "magnetic_order": "antiferromagnetic"}, "run_times": {"this_property": ["Our DFT code, r²SCAN+rVV10 single point with Bader charges (18 atoms, 64 k-points, spin-polarised): 38 s on 16 vCPUs (Intel Xeon)."]}}